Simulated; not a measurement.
{"reaction": "PH2(iBu) → PH2 + iBu", "what": "Loss of iBu from isobutylphosphine as a radical, in the gas", "ligands": {"iBu": "isobutyl"}, "about": "Each species is calculated as one uncharged molecule in vacuum, in its lowest form found, whatever its form in a real solid, liquid or vapour. Molecules are chosen to fill series, and some have never been made.", "series": ["Loss of iBu from MH2(iBu) as a radical, in the gas", "Loss of X from PH2X as a radical, in the gas", "Loss of iBu from P(iBu)Z2 as a radical, in the gas"], "method": {"program": "The DFT code, in Gaussian basis sets, with all electrons and scalar relativity (X2C).", "structures": "Shapes, conformers and spins were searched with the learned potential OrbMol-v2. The lowest few of each spin were then relaxed in PBE0-D3(BJ), which also gave the harmonic vibrations. That used x2c-TZVPPall on C and H, and the energies' basis on other atoms.", "energies": "Single points on those structures, each with a search for lower electronic states, in x2c-TZVPPall (quadruple zeta from K on) with added diffuse functions, and with no counterpoise correction. Open shells are unrestricted, and so is a singlet where that lowers it. Each species has the spin that is lowest in ωB97M-V, which is the main method. ωB97M(2) is a double hybrid.", "CCSD(T)": "On restricted Hartree–Fock orbitals, in x2c-TZVPPall, plus MP2's change on going to x2c-QZVPPall with added diffuse functions. Hf to Hg instead have cc-pwCVTZ-PP and cc-pwCVQZ-PP, with core potentials. The valence is correlated, with any shells just under it, and the rest is frozen. It isn't extrapolated to a complete basis.", "thermal_terms": "An ideal gas at 1 bar, of rigid rotors with PBE0-D3(BJ)'s unscaled harmonic vibrations. The entropy of modes under about 100 cm⁻¹ is damped by Grimme's formula. Only one conformer counts, so entropies and free energies of floppy molecules are rough. All the methods share these terms, and the spin–orbit shift.", "charges_and_bond_orders": "Intrinsic charges and spin populations come from the DFT code's own form of intrinsic atomic orbitals, and bond orders are Wiberg–Mayer indices in similar orbitals.", "spin_orbit_coupling": "Only degenerate radicals' first-order lowering is counted, from their PBE0 orbitals, or for a free atom from the DFT code's built-in PBE atom."}, "check_against_measurements": "On 36 measured main-group bond enthalpies (nearly all to H, halogens or alkyls, and none of them to Ga or In), ωB97M-V is off by a mean of 10 kJ/mol (3.1%), and passes the marks that were set beforehand. Its changes between like molecules are 18% off, and 40 of the 40 clear ones have the right sign. The other methods' mean errors are PBE0-D3(BJ) 4.7% on 39, r²SCAN-D4 5.4% on 39, ωB97M(2) 3.3%, CCSD(T) 3.3% on 38. Cases that the two ωB97M functionals were probably fitted to don't count for those.", "check_of_the_search": "Of 139 random reactions that were searched again, with 2.5 times the effort and other random starts, 0 of 263 species and 2 of 32 saddles came out over 4 kJ/mol lower. The largest fall in a barrier was 41 kJ/mol (13%). The reaction enthalpies moved by a mean of 0.1 kJ/mol (0.04%). That leaves out 1 whose repeat hadn't ended.", "products_less_reactants": {"enthalpy_at_298_K_kJ_per_mol": {"ωB97M-V": 296.6, "PBE0-D3(BJ)": 285.3, "r²SCAN-D4": 265.4, "ωB97M(2)": 299.1, "CCSD(T)": 289.7}, "agreement": "The 5 values agree on its sign. They span 34 kJ/mol, or 11% of ωB97M-V's.", "its_parts_kJ_per_mol": {"ωB97M-V electronic energy": 316.0, "spin–orbit shift": 0.0, "PBE0-D3(BJ) zero-point energy": -25.7, "heating to 298 K": 6.3}, "PBE0-D3(BJ)_entropy_at_298_K_J_per_mol_K": 174, "ωB97M-V_Gibbs_energy_at_1_bar_kJ_per_mol": {"298 K": 245, "500 K": 208, "700 K": 172}, "D3(BJ)_dispersion's_part_of_PBE0's_value_kJ_per_mol": 10.3}, "the_broken_bond_in_PBE0-D3(BJ)": {"ligand": "iBu", "distances_Å": {"P–C": 1.851}, "bond_order": 1.0, "relaxed_force_constant_N_per_m": 271, "ligand's_intrinsic_charge_e": -0.14, "ligand's_Bader_charge_e": -0.45, "electronic_energy_to_part_the_unrelaxed_fragments_kJ_per_mol": 341, "their_relaxation_afterwards_kJ_per_mol": {"the rest": 0, "the ligand": -36}}, "ceilings_on_the_rate": {"method": "A rough ceiling, as no path was searched: the equilibrium constant, times the rate at which the two products would rejoin if every collision of hard spheres 5 Å across did so, and at most kT/h. A barrier to rejoining, a change of spin or the need to line up makes the real rate lower, perhaps by powers of ten. It's the forward rate alone, in the high-pressure limit, so a small molecule at a reactor's pressure can be far slower, and a surface far faster. The rates aren't checked against measurements, and an error of 10 kJ/mol changes one 8-fold at 300 °C. The methods share their entropies, whose error can be tenfold too, and isn't in the spread.", "200 °C": {"log10_of_the_rate_per_s": {"ωB97M-V": -13.6, "PBE0-D3(BJ)": -12.4, "r²SCAN-D4": -10.2, "ωB97M(2)": -13.9, "CCSD(T)": -12.8}, "spread_across_methods_in_powers_of_ten": 3.7, "in_ωB97M-V": {"set_by": "the products' parting", "ΔH_kJ_per_mol": 298, "log10_of_the_prefactor_of_exp(−ΔH/RT)_per_s": 19.2}}, "300 °C": {"log10_of_the_rate_per_s": {"ωB97M-V": -7.9, "PBE0-D3(BJ)": -6.9, "r²SCAN-D4": -5.0, "ωB97M(2)": -8.1, "CCSD(T)": -7.3}, "spread_across_methods_in_powers_of_ten": 3.1, "in_ωB97M-V": {"set_by": "the products' parting", "ΔH_kJ_per_mol": 298, "log10_of_the_prefactor_of_exp(−ΔH/RT)_per_s": 19.2}}, "400 °C": {"log10_of_the_rate_per_s": {"ωB97M-V": -3.9, "PBE0-D3(BJ)": -3.0, "r²SCAN-D4": -1.5, "ωB97M(2)": -4.1, "CCSD(T)": -3.3}, "spread_across_methods_in_powers_of_ten": 2.6, "in_ωB97M-V": {"set_by": "the products' parting", "ΔH_kJ_per_mol": 297, "log10_of_the_prefactor_of_exp(−ΔH/RT)_per_s": 19.2}}}, "species": [{"species": "PH2(iBu)", "name": "isobutylphosphine", "formula": "C4H11P", "spin": "singlet", "starts_relaxed": {"by the learned potential": 32, "by DFT, until clearly higher": 3}, "in_PBE0-D3(BJ)": {"bonds_to_the_centre": [{"ligand": "H", "count": 2, "distances_Å": {"P–H": 1.419}, "bond_order": 0.98, "relaxed_force_constant_N_per_m": 331, "ligand's_intrinsic_charge_e": -0.02}, {"ligand": "iBu", "count": 1, "distances_Å": {"P–C": 1.851}, "bond_order": 1.0, "relaxed_force_constant_N_per_m": 271, "ligand's_intrinsic_charge_e": -0.14}], "angles_degrees": {"C–P–H": [98, 99], "H–P–H": [93]}, "centre's_charge_e": {"intrinsic": 0.17, "Bader": 1.49}, "dipole_moment_D": 1.39, "highest_filled_level_eV": -7.08, "orbital_gap_eV": 6.83, "zero_point_energy_kJ_per_mol": 367.2, "entropy_at_298_K_J_per_mol_K": 352, "strongest_harmonic_infrared_bands_[cm⁻¹,km/mol]": [[2383, 53], [2404, 56], [3038, 68], [3112, 55], [3118, 33]], "atoms_Å": "P 0.000 0.000 0.000; H 0.815 1.070 0.453; H -1.112 0.412 0.785; C -0.215 3.208 -1.250; C -1.196 2.111 -1.630; C -1.794 2.384 -3.004; C -0.558 0.723 -1.610; H -0.696 4.188 -1.287; H 0.182 3.071 -0.244; H 0.630 3.227 -1.945; H -2.011 2.111 -0.897; H -2.527 1.623 -3.279; H -2.290 3.357 -3.032; H -1.014 2.388 -3.771; H -1.261 -0.008 -2.022; H 0.312 0.700 -2.277"}}, {"species": "PH2", "name": "phosphorus dihydride", "formula": "H2P", "spin": "doublet", "⟨S²⟩_in_ωB97M-V": 0.753, "starts_relaxed": {"by the learned potential": 8, "by DFT, until clearly higher": 3}, "in_PBE0-D3(BJ)": {"bonds_to_the_centre": [{"ligand": "H", "count": 2, "distances_Å": {"P–H": 1.423}, "bond_order": 1.0, "relaxed_force_constant_N_per_m": 329, "ligand's_intrinsic_charge_e": 0.01}], "angles_degrees": {"H–P–H": [91]}, "centre's_charge_e": {"intrinsic": -0.02, "Bader": 1.03}, "centre's_intrinsic_spin_population": 1.05, "dipole_moment_D": 0.58, "highest_filled_level_eV": -7.24, "orbital_gap_eV": 4.13, "zero_point_energy_kJ_per_mol": 35.3, "entropy_at_298_K_J_per_mol_K": 213, "strongest_harmonic_infrared_bands_[cm⁻¹,km/mol]": [[1116, 17], [2388, 48], [2398, 57]], "atoms_Å": "P 0.000 0.000 0.000; H -0.328 -0.285 1.355; H 1.155 -0.830 0.067"}}, {"species": "iBu", "name": "isobutyl radical", "formula": "C4H9", "smiles": "[CH2]C(C)C", "spin": "doublet", "⟨S²⟩_in_ωB97M-V": 0.753}], "run_times": ["search over shapes, conformers and spins, with the learned potential OrbMol-v2, 3 runs (3 to 16 atoms): 6 to 25 s each on 4 vCPUs (AMD EPYC).", "PBE0-D3(BJ) relaxations and vibrations, in the DFT code, 3 runs (3 to 16 atoms): 12 to 102 s each on 4 vCPUs (AMD EPYC).", "single points in four functionals, with PBE0's charges and bond orders, in the DFT code, 3 runs (3 to 16 atoms): 11 to 97 s each on 4 vCPUs (AMD EPYC).", "CCSD(T) in a triple-zeta basis, and MP2 in a quadruple-zeta one, in the DFT code (16 atoms): 63 s on 16 vCPUs (AMD EPYC).", "CCSD(T) in a triple-zeta basis, and MP2 in a quadruple-zeta one, in the DFT code (3 atoms): 4 s on 4 vCPUs (AMD EPYC).", "CCSD(T) in a triple-zeta basis, and MP2 in a quadruple-zeta one, in the DFT code (13 atoms): 80 s on 8 vCPUs (AMD EPYC).", "PBE0-D3(BJ) single points of the two unrelaxed fragments, in the DFT code (3 atoms): 7 s on 4 vCPUs (AMD EPYC)."]}